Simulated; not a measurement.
{"formula": "Ag3BS3", "space_group": "C2/c", "property": "refractive index and optical absorption", "method": {"name": "r²SCAN by independent particles, moved to HSE06's gap, without excitons, local fields, phonons or spin–orbit coupling", "program": "dft", "known_error": "In our tests on 54 crystals with direct gaps over 1.2 eV, it missed the refractive index measured below the gap by 3% on average, while Abbe numbers were about a quarter too high, and absorption near the edge was often only half the measured."}, "notes": ["Local fields, which are strong in a molecule or a molecular ion, would lower the index most along its bonds, and can halve the birefringence.", "The onsets share the error of HSE06's gap. In our tests on 80 compounds of Cu or Ag, HSE06 missed the measured gap by 0.35 eV on average, and was usually too narrow.", "The remaining notes are on the crystal's structure and ground state.", "r²SCAN puts Cu's and Ag's filled d levels too high, so such a compound's gap is typically 0.6 to 1.1 eV too narrow, and can close."], "structure": {"cell": {"a": 11.382, "b": 6.394, "c": 15.301, "beta": 101.56}, "sites": [["Ag", "8f", 0.0756, 0.2477, 0.1404], ["Ag", "8f", 0.0759, 0.1297, 0.9566], ["Ag", "8f", 0.1501, 0.239, 0.7855], ["B", "8f", 0.2312, 0.2294, 0.6258], ["S", "8f", 0.0873, 0.3561, 0.6244], ["S", "8f", 0.129, 0.1402, 0.326], ["S", "8f", 0.2408, 0.037, 0.084]], "relaxed_in": "r²SCAN", "starting_structure": "a guess, made by putting other elements into another crystal's structure, and relaxing or resizing it with learned potentials"}, "values": {"refractive_index_at_long_wavelengths": 2.54, "electronic_permittivity": 6.44, "refractive_index_at_589_nm": 2.74, "refractive_index_at_589_nm_by_polarisation": {"at 3° from c": 2.56, "along b": 2.81, "nearly perpendicular to the bc plane": 2.85}, "birefringence_at_long_wavelengths": 0.206, "birefringence_at_589_nm": 0.29, "abbe_number": null, "onset_of_direct_absorption_at_1_per_μm_eV": 2.62, "onset_above_band_gap_eV": 0.51, "onset_of_direct_absorption_at_10_per_μm_eV": 3.08, "direct_absorption_at_589_nm_per_μm": 0, "efficiency_of_an_ideal_solar_cell_0.5_μm_thick_by_direct_absorption_percent": 8.4}, "ground_state": {"method": "r²SCAN", "program": "dft", "energy_above_hull_meV_per_atom": 0, "magnetic_order": "none"}, "notes_on_the_results": {"notes": ["Every transition is moved up by 0.65 eV, which makes the least direct gap 2.35 eV, as in HSE06. The band gap in HSE06 is 2.11 eV, and without phonons nothing is absorbed between the two.", "The transition across r²SCAN's least direct gap, at Γ, is forbidden or nearly so: its Kane energy 2|p|²/m is under 0.01 eV. The first transition at that point whose mean Kane energy is 1 eV or more lies 0.18 eV higher.", "Some polarisation reaches 1 per μm at 2.53 eV, and at 2.89 eV all of them do, a spread of 0.36 eV. The first polarisation lies along b and the last nearly perpendicular to the ab plane, 90° apart.", "Up to 9 eV, the mean ε₂, smoothed by 0.1 eV, has peaks of 6.8 at 4.2 eV and 7.2 at 5.0 eV.", "The mean index rises by 0.2424 from 656 to 486 nm, for an Abbe number of 7.2, which doesn't count, since the crystal absorbs at or near those wavelengths.", "Sunlight (AM1.5G) offers 12.4 mA/cm² above the band gap of 2.11 eV, of which a film 500 nm thick on a mirror, with no reflection at its front, absorbs 5.1 by direct transitions. With only the radiative loss of a perfect absorber with that gap, a film's efficiency would be 8.4%."]}, "run_times": {"this_property": ["HSE06 single point with band energies (28 atoms, 30 k-points, bands at 7 k-points): 51 s on 32 vCPUs (AMD EPYC).", "r²SCAN single point with independent-particle optics (28 atoms, 36 k-points, 18-point k-mesh for the optics, 262 bands, k·p interpolation between the k-points): 39 s on 16 vCPUs (AMD EPYC).", "r²SCAN single point with independent-particle optics (28 atoms, 36 k-points, 1 k-point for the optics, 45 empty bands): 17 s on 16 vCPUs (AMD EPYC).", "Together these used 42 vCPU-minutes."]}}